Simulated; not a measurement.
{"formula": "Al2SbAs", "space_group": "P-4m2", "property": "point defect", "of": {"defect": "Mn on Al's site"}, "method": {"name": "r²SCAN+rVV10 supercell at one k-point, searched from several starting structures in PBEsol, corrected for its size, and set against HSE06's band edges, with the energies of the states that are stable or nearly so from a larger supercell of 96 atoms", "program": "VASP 6.6.1, with our DFT code for the band edges and the permittivity, and pydefect 0.10.1 for the correction", "known_error": "Twenty-nine levels of Ti to Cu, nearly all in tetrahedral semiconductors, were 0.2 eV from measured ones on average, but both in gaps of over 3.5 eV were 0.8 too high; formation energies were 0.5 eV off for Schottky and Frenkel pairs, nearly all in halides, and a like calculation of neutral oxygen vacancies was 0.8 eV off; those tests had no larger supercell."}, "notes": ["Charges from +4 to −2 were calculated, in a supercell of 48 atoms whose images lie 11.1 Å apart. There, at one mean-value k-point, away from Γ, VASP relaxed 40 defect structures with PBEsol, and then, with r²SCAN+rVV10, the best at each charge that the defect held. A relaxation stops, often at its first step in the second functional, once it is predicted to gain under 4 meV more in the first or 8 meV in the second, and that gain is counted. One that runs out of steps may have up to 50 meV left. The size correction (after Kumagai and Oba) uses a static permittivity of 11.0 to 11.2 by axis.", "Where Mn has a partly filled d or f shell, its levels are less sure, since r²SCAN misplaces such a shell.", "The remaining notes are on the crystal's structure and ground state.", "Without spin–orbit coupling, a narrow gap in r²SCAN+rVV10 of a compound of Sb, Te, Hg or Tl can be too wide as well as too narrow.", "With spin–orbit coupling a gap in r²SCAN+rVV10 is usually too narrow, so it needn't be nearer the real one than the gap without."], "caution": "Some of these results are doubtful; see the notes after them.", "structure": {"cell": {"a": 4.177, "c": 5.92}, "sites": [["Al", "2g", 0, 0.5, 0.2692], ["Sb", "1a", 0, 0, 0], ["As", "1c", 0.5, 0.5, 0.5]], "relaxed_in": "r²SCAN+rVV10", "starting_structure": "an ordered model of a disordered alloy, made by putting other elements into a structure from the Materials Project or the Crystallography Open Database and relaxing it with the learned potential PET-OMat"}, "values": {"host_band_gap_eV": 1.33, "stable_charges": [0, -1], "transition_levels": [{"charges": "0/-1", "above_valence_band_eV": 0.61, "below_conduction_band_eV": 0.72}], "formation_energy_with_fermi_level_at_valence_band_top_eV": {"+2": 1.83, "0": 0.95, "-1": null}, "formation_energy_with_fermi_level_in_mid_gap_eV": 0.9, "growth_for_these_energies": {"favours_the_defect": "most", "chemical_potentials_from_elements_at_0_K_eV": {"Mn": -0.33, "Al": -0.32}, "in_equilibrium_with": ["the phases into which the crystal would decompose, in its place", "solid AlAs from the Materials Project", "solid MnSb from the Materials Project"]}, "unpaired_electrons": {"0": 4, "-1": 5}, "capture_of_a_carrier": {"charge_before": 0, "captures": "electron", "zero_phonon_line_eV": 0.72, "relaxation_energy_eV": 0.16, "mean_phonon_energy_meV": 35, "huang_rhys_factor": null, "classical_barrier_to_nonradiative_capture_eV": null, "emission_peak_if_radiative_eV": 0.56, "emission_width_at_300_K_eV": 0.23}}, "ground_state": {"method": "r²SCAN+rVV10", "program": "our DFT code", "energy_above_hull_meV_per_atom": 37, "magnetic_order": "none"}, "notes_on_the_results": {"notes": ["Aligned by the mean electrostatic potential, HSE06's valence-band top lies 0.22 eV below r²SCAN+rVV10's, and its conduction-band bottom 0.09 eV above r²SCAN+rVV10's, whose gap is 1.02 eV with the supercell's settings. These values leave out spin–orbit coupling, which narrows the ground state's gap by 0.17 eV. Unless it is said below, a deep level stays put while those edges move, so its depth changes by that edge's shift.", "With r²SCAN+rVV10, VASP also relaxed the states that are stable or nearly so in a larger supercell, of 96 atoms whose images lie 14.5 Å apart, and corrected them likewise. That changed their energies by −0.12 eV at +1, +0.06 eV at 0 and +0.01 eV at −1. The results include those changes, while the structures, the relaxation that follows a capture and any other state's energy are the first cell's. Counting from the valence-band top, the first cell alone gave (0/−1) at 0.66 eV.", "No positive state was found to be stable in the gap (though the crossing (+1/0) lies only 0.15 eV inside the valence band).", "At a charge of 0, with four unpaired electrons and 90% of the atoms' spin on one Mn, it has 2 As at 2.50 Å and 2 Sb at 2.68 Å, where Al had 2 As at 2.50 Å and 2 Sb at 2.63 Å. At a charge of −1, with five unpaired electrons and 97% of the atoms' spin on one Mn, it has 2 As at 2.52 Å and 2 Sb at 2.68 Å, where Al had 2 As at 2.50 Å and 2 Sb at 2.63 Å.", "These energies put the crystal 37 meV per atom above its competing phases of other formulas, so it is taken as level with them, which narrows the chemical potentials' range or fixes them.", "At a charge of 0 the defect can capture an electron from the conduction-band bottom, which frees 0.72 eV. The atoms then move, by 1.6 amu^½ Å in mass-weighted distance, and give 0.16 eV to phonons, so the emission peaks at 0.56 eV. Of that relaxation, 0.04 eV is the correction for the cell's size, mostly for the ions' polarisation beyond it. The motion and its forces are only those within the cell. By the forces that set off that motion, the phonons' mean energy is 35 meV. That makes the band 0.17 eV wide at half its height in the cold, and 0.23 eV at 300 K. The classical barrier to capture and the Huang–Rhys factor are too sensitive to the small forces that were left on the initial structure to be given. Any error in HSE06's gap passes into these energies. Stiff modes rule the phonons' mean energy, so a Huang–Rhys factor made from it would be a lower bound. This isn't the light of a transition within Mn's own d or f shells, which wasn't calculated. In our tests in GaN, this method's emission peaks were 0.15 to 0.9 eV too low.", "These numbers aren't settled, and are only for information. With the Fermi level at the valence-band top, the formation energy came out at 1.10 eV at a charge of +1.", "With the Fermi level at the valence-band top, the formation energy is 5.14 eV at a charge of +4. By these runs that charge is never stable, and in a larger cell the defect may not keep it.", "Elemental Mn is taken as antiferromagnetic, body-centred cubic δ-Mn. That came out below α-Mn, the real form at room temperature, in the collinear magnetic orders that we calculated.", "At a charge of +2, where it isn't stable, the last carriers may be the band's own, which only so small a cell holds near the defect. Only the nearest neighbours are listed, so longer bonds may be left out.", "This study doesn't settle the formation energy at a charge of −1, so no value is given for it."]}, "run_times": {"this_property": ["Our DFT code, r²SCAN single point, 2 runs (4 atoms): 5 s (96 k-points) and 9 s (392 k-points) on 4 vCPUs (AMD EPYC).", "Our DFT code, r²SCAN single point with band energies, 3 runs (4 atoms): from 5 s (96 k-points, bands at 78 k-points) to 5 s (245 k-points, bands at 4 k-points) on 4 vCPUs (AMD EPYC), summing to 15 s.", "Our DFT code, HSE06 single point with band energies (4 atoms, 245 k-points, bands at 4 k-points): 29 s on 16 vCPUs (AMD EPYC).", "Our DFT code, r²SCAN DFPT Γ-point phonons, permittivity and Born charges with their ground state (4 atoms, 216 k-points, 1,000-point k-mesh for the density and further k-points of its own for the field's response): 54 s on 4 vCPUs (AMD EPYC).", "pydefect, finite-size charge corrections, 41 runs: 2 to 3 s each on 4 vCPUs, summing to 84 s.", "Its runs, timed or not, include those on the perfect crystal, and any on an element, but not those behind its hull of competing phases."]}}